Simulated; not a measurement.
{"title": "First ligand exchange, on amorphous HfO₂ with 6.7 OH per nm²: HfCp(NMe₂)₃ binds at O–H and loses NMe₂ as HNMe₂", "sort": "first ligand exchange", "process": "Steps of this sort occur in a precursor's half-cycle of atomic layer deposition. These molecules and this surface are one of many combinations that were calculated for comparison, and need not be a working process.", "equation": "O–H* + HfCp(NMe₂)₃ → O–Hf(C₅H₅)(NMe₂)₂* + HNMe₂", "notation": "A star marks what is bound to the surface. Cp is cyclopentadienyl and NMe₂ is dimethylamido.", "surface": "amorphous HfO₂ with 6.7 OH per nm²", "molecules": ["HfCp(NMe₂)₃, (cyclopentadienyl)tris(dimethylamido)hafnium", "HNMe₂, dimethylamine"], "series": [{"series": "on several surfaces: HfCp(NMe₂)₃ binds at X–H and loses NMe₂ as HNMe₂", "what_changes": "the surface", "here": "amorphous HfO₂ with 6.7 OH per nm²"}, {"series": "on amorphous HfO₂ with 6.7 OH per nm²: M(C₅H₅)(NMe₂)₃ binds at O–H and loses NMe₂ as HNMe₂", "what_changes": "the central atom M", "here": "Hf"}, {"series": "on amorphous HfO₂ with 6.7 OH per nm²: a precursor of Hf binds at O–H and loses NMe₂ as HNMe₂", "what_changes": "the rest of the precursor", "here": "HfCp(NMe₂)₃"}, {"series": "on amorphous HfO₂ with 6.7 OH per nm²: HfCp(NMe₂)₃ loses one NMe₂ after another, the first as it arrives from the gas", "what_changes": "the number of ligands already lost", "here": 0}], "method": {"slab": "The slab was cut from a glass that the learned potential PET-MAD-S 1.6 quenched from the melt, and that r²SCAN+rVV10 relaxed to zero stress. Its lower part is held, and carries three split water molecules. That potential placed the water, and annealed the slab, and r²SCAN+rVV10 then chose among several forms. This is one patch of 1.2 nm² of one glass, whose sites differ from each other and from other patches'. For this record DFT relaxed all but the 49 held atoms of the slab's 105 (Hf₂₈H₁₄O₆₃), in a periodic cell of 11.05 by 10.82 Å at 92° (1.19 nm²) that is 30 Å high. Any DFT that went into making the slab beforehand, as for its lattice constants, was done in our DFT code, another plane-wave PAW code.", "dft": "Plane-wave PAW DFT in VASP 6.6.1, with a cutoff of 500 eV, the Γ point alone, Gaussian smearing of 0.01 eV and a dipole correction. Each gas is one molecule in a box, at the same cutoff. The PAW datasets are VASP's C_GW_new, H_GW, Hf_sv_GW, N_GW_new and O_GW_new, whose projectors are applied in real space on slabs. Structures were converged on r²SCAN+rVV10's own forces, to 0.03 eV/Å unless a doubt says otherwise, by our optimiser, in which a learned potential only chooses the next point. Each energy is then a single point from a fresh start, with its total moment held at a whole number. Where a closed shell on a slab had orbitals that polarise easily, or a narrow gap, a start with opposed moments was tried too, and a triplet if that won, if the gap was narrow or, in r²SCAN+rVV10, if one atom had filled and empty levels close together. A molecule with a small gap was tried at other total moments. Other methods began from r²SCAN+rVV10's moments, and on a slab kept an open shell's total. The lowest state is given, and that search can miss a lower one. The values in HSE06-D3(BJ), rev-vdW-DF2 and RPBE are such single points on r²SCAN+rVV10's structures, and not those methods' own minima or saddles. RPBE has no dispersion term, so can put a state that dispersion binds, as it does a large adsorbed molecule, far too high. Short launches in RPBE start each run, seed its spins, and print the charges of r²SCAN+rVV10's orbitals, which they then hold still. Their energies and forces, of which VASP can warn, aren't used.", "search": "Paths were searched with the potential PET-MAD (PET-MAD-S 1.6, learned from r²SCAN without spin), with D3(BJ) added. From 32 choices of reacting atoms it relaxed 419 poses with the bonds half made, tried to climb from 49 of them to saddles, and drove the bonds from 30 other starts, and found 61 paths, repeats included. The choices were of these sorts: at an OH bonded to one Hf, with that group's own hydrogen; at an OH bonded to two Hf, with that group's own hydrogen; at an OH bonded to one Hf, with the proton of a neighbour, an OH bonded to one Hf; at an OH bonded to one Hf, with the proton of a neighbour, an OH bonded to two Hf; at an OH bonded to two Hf, with the proton of a neighbour, an OH bonded to two Hf; at an OH bonded to two Hf, with that group's own hydrogen, from a start that also touches an OH bonded to one Hf; at an OH bonded to one Hf, with that group's own hydrogen, from a start that also touches an OH bonded to two Hf; at an OH bonded to two Hf, with that group's own hydrogen, from a start that also touches an O atom bonded to three Hf. A second learned potential made 191 further searches for saddles and relaxed 200 poses of the adsorbed gas. 2 of the lowest paths were then tried in DFT. The record gives one that runs downhill from the gas if there is one, and otherwise the lowest, preferring those without side reactions. A lower path, or another reaction altogether, may exist. Any barrier between the gas and the path's start wasn't searched for in DFT.", "zero_point_terms": "They are harmonic, from the vibrations of 16 atoms at and around the reacting bonds, with all the others held. Each is for r²SCAN+rVV10's own states, and needn't suit a method whose value is between others. None is given for a value whose free molecule isn't wholly among those atoms. DFT's are from central differences of 0.03 Å, which soften the turning of an X–H, so that a free H₂'s or HF's reads up to about 200i cm⁻¹. "}, "known_errors": ["This sort of step missed our check against measurements. Against 4 measured apparent activation energies, of silanes with silica's OH and of water with Al–CH₃, with zero-point terms added, r²SCAN+rVV10 was off by 0.27 eV on average (31% of their mean size), and too low in 2. On the same structures the error was 0.26 eV (30%) in HSE06-D3(BJ), 0.28 eV (33%) in rev-vdW-DF2, 0.48 eV (56%) in RPBE. Of 5 differences over 0.3 eV between those cases, r²SCAN+rVV10 had the right sign in 3, and was off by 0.45 eV (55%) on average. One reference was measured in supercritical CO₂, and one is our slope through two measured rates. No barrier of a metal precursor, or on a nitride, was checked. As a rough test of energies, one molecule's ligand exchanges in r²SCAN+rVV10 released this share of a whole cycle's measured heat, which includes the film's condensation: 72% for Al₂O₃. These checks, and any counts of repeated searches, are from calculations in our DFT code, another code. On our DFT code's structures for 81 cases, VASP's barriers and energies differed from that code's by a mean 0.016 eV in r²SCAN+rVV10 (1.4% of their mean size), by 0.009 eV or less in HSE06-D3(BJ) and RPBE (under 1%), and by 0.031 eV in rev-vdW-DF2 (3%). In the 38 quickest of 64 cases that were repeated whole, r²SCAN+rVV10's values differed by a median 0.013 eV (1%). But three of those searches ended with another path or site, and had values up to fourfold, or 1.5 eV, apart.", "In 97 random steps of this kind, searched with one potential, a second search with twice the tries found a path more than 0.1 eV lower, or one with no barrier, in 16, where barriers averaged 0.9 eV. Three slower ones hadn't ended, and neither search can find a mechanism that wasn't among its routes.", "In our DFT code, a finer k-mesh moved barriers and reaction energies by under 0.01 eV on average (under 1%), and by 0.17 eV at most.", "Energies are electronic ones, extrapolated to no smearing, with no zero-point, thermal or entropy terms and no spin–orbit coupling. They hold for this slab and coverage, and the slab's size wasn't varied for this case."], "reacting_bonds": {"site_and_mechanism": "at an OH bonded to one Hf, with the proton of a neighbour, an OH bonded to two Hf", "bonds_to_form": ["H99–N127", "Hf106–O103"], "bonds_to_break": ["O72–H99"], "bonds_free_to_break_or_stay": ["Hf106–N127"]}, "outcome": "No barrier was found along this path. DFT followed it downhill to the reacted state. It starts 0.19 eV below the reactants apart, with the gas's nearest atom 2.2 Å from one of the surface's. The gas can also stay whole, as the adsorbed complex, and the barrier from that is unknown. The path's largest rise is from the path's end to the products apart.", "values": [{"quantity": "barrier from the path's start to its end", "definition": "No saddle was found, in r²SCAN+rVV10. The other methods didn't test that.", "eV": {"r²SCAN+rVV10": 0.0}}, {"quantity": "largest rise", "definition": "Each method's own largest rise from one state to a later one, between the reactants and the products, among the states that it calculated, but for the adsorbed complex. In r²SCAN+rVV10 it's from the path's end to the products apart.", "eV": {"r²SCAN+rVV10": 0.69, "HSE06-D3(BJ)": 0.46, "rev-vdW-DF2": 0.53, "RPBE": 0.38}, "agreement": "The slab's 3 methods with dispersion span 0.23 eV, or 33% of r²SCAN+rVV10's value.", "zero_point_term_to_add_eV": {"r²SCAN+rVV10": -0.1}}, {"quantity": "adsorption energy", "definition": "The energy of the adsorbed complex less that of the reactants apart. It's negative where the gas binds. The value includes a change of the surface's own, in which O51–Hf55 parted. Only places near the reacting sites were searched.", "eV": {"r²SCAN+rVV10": -1.66, "HSE06-D3(BJ)": -1.59, "rev-vdW-DF2": -1.38, "RPBE": 0.31}, "agreement": "The slab's 3 methods with dispersion agree on the sign, and span 0.28 eV, or 17% of r²SCAN+rVV10's value. RPBE, without dispersion, has the opposite sign to r²SCAN+rVV10."}, {"quantity": "reaction energy", "definition": "The energy of the products apart less that of the reactants apart. It's negative where the step releases energy. The surface after was relaxed from this path's end, and may not be in its lowest form.", "eV": {"r²SCAN+rVV10": -1.92, "HSE06-D3(BJ)": -2.1, "rev-vdW-DF2": -1.68, "RPBE": -0.6}, "agreement": "The slab's 3 methods with dispersion agree on the sign, and span 0.42 eV, or 22% of r²SCAN+rVV10's value. RPBE, without dispersion, has the same sign as r²SCAN+rVV10."}, {"quantity": "reaction energy before anything leaves", "definition": "The energy of the path's end less that of the reactants apart.", "eV": {"r²SCAN+rVV10": -2.61, "HSE06-D3(BJ)": -2.55, "rev-vdW-DF2": -2.21, "RPBE": 0.38}, "agreement": "The slab's 3 methods with dispersion agree on the sign, and span 0.40 eV, or 15% of r²SCAN+rVV10's value. RPBE, without dispersion, has the opposite sign to r²SCAN+rVV10."}, {"quantity": "desorption energy of what leaves", "definition": "The energy of the products apart less that of the path's end. It includes the surface's relaxation afterwards, and no barrier to it was searched for.", "eV": {"r²SCAN+rVV10": 0.69, "HSE06-D3(BJ)": 0.46, "rev-vdW-DF2": 0.53, "RPBE": -0.98}, "agreement": "The slab's 3 methods with dispersion agree on the sign, and span 0.23 eV, or 33% of r²SCAN+rVV10's value. RPBE, without dispersion, has the opposite sign to r²SCAN+rVV10.", "zero_point_term_to_add_eV": {"r²SCAN+rVV10": -0.1}}], "notes": ["A separate search over sites and conformers found no product of this equation alone that lies more than 0.05 eV below this path's.", "HSE06-D3(BJ)'s exact exchange is on VASP's coarser grid (PRECFOCK = Fast). "], "states": {"about": "All of these are r²SCAN+rVV10's, unless a key names another method. An atom's number is its place in the cell, and a bonded neighbour is any atom within about 1.3 times the sum of the covalent radii, which at a saddle can be a mere contact. Energies count from the surface before the step, with any arriving gas far away. Stiff vibrations are the harmonic ones above 1300 cm⁻¹, of the atoms around the reacting bonds alone. A slab's gap and edges are those of the whole thin slab at its k-points, surface states and underside included, so they aren't the material's own. Where a molecule has no bound empty level, its LUMO is a state of its box. The dipole is the whole cell's, and is positive where its positive end is on top. Bader's charges are from VASP's smooth valence density, in basins that critic2 found, and in tests lay up to 0.23 e from those of our DFT code (about 6% of Si's, and 10% of H's). Bader's charges are left out where their basins were doubtful, and on a slab with covalent bonds between like atoms, where their signs can mislead. Hirshfeld's are on another scale, and are usually several times smaller. ", "in_order": [{"state": "the surface before the step", "is": "a minimum", "lengths_Å": {"O72–H99": 0.96}, "stiff_vibrations_per_cm": [3839, 3858], "bonded_neighbours_Å": {"O72": "H99 0.96, Hf74 2.13, Hf55 2.21", "H99": "O72 0.96", "O103": "H104 0.96, Hf55 2.03"}, "bader_charges_e": {"O72": -1.35, "H99": 0.65, "O103": -1.28}, "hirshfeld_charges_e": {"O72": -0.37, "H99": 0.16, "O103": -0.41}, "gap_eV": {"r²SCAN+rVV10": 4.26, "HSE06-D3(BJ)": 5.28}, "band_edges_from_the_vacuum_eV": {"r²SCAN+rVV10": {"highest_filled": -5.68, "lowest_empty": -1.43}, "HSE06-D3(BJ)": {"highest_filled": -6.39, "lowest_empty": -1.11}}, "dipole_e_Å": 0.45}, {"state": "the arriving gas", "is": "a molecule of HfC₁₁H₂₃N₃", "lengths_Å": {"Hf106–N127": 2.05}, "bonded_neighbours_Å": {"Hf106": "N136 2.04, N118 2.04, N127 2.05, C110 2.51, C109 2.53, C111 2.54, C107 2.55, C108 2.56", "N127": "C126 1.45, C128 1.45, Hf106 2.05"}, "hirshfeld_charges_e": {"N127": -0.27}, "homo_lumo_gap_eV": {"r²SCAN+rVV10": 3.76, "HSE06-D3(BJ)": 4.57}}, {"state": "the adsorbed complex", "is": "a minimum off the path, the lowest that was found with the gas whole, which may lie at another site", "energy_eV": -1.66, "lengths_Å": {"Hf106–N127": 2.33, "Hf106–O103": 2.12, "N127–Hf55": 2.35}, "bonded_neighbours_Å": {"Hf55": "O81 2.06, O103 2.07, O70 2.12, O72 2.16, O94 2.16, O97 2.28, N127 2.35", "O103": "H104 1.01, Hf55 2.07, Hf106 2.12", "Hf106": "N118 2.07, N136 2.09, N127 2.33, O103 2.12, C107 2.49, C111 2.51, C108 2.60, C110 2.62, C109 2.69", "N127": "C128 1.46, C126 1.47, Hf106 2.33, Hf55 2.35"}, "hirshfeld_charges_e": {"O103": -0.37, "N127": -0.26}, "gap_eV": {"r²SCAN+rVV10": 3.03, "HSE06-D3(BJ)": 3.8}, "dipole_e_Å": 0.5, "other_bonds_since_the_reactants": "Hf24–O51, Hf55–N127 and Hf74–O97 formed, and O51–Hf55 parted"}, {"state": "the path's start", "is": "no minimum, but the point from which DFT's free relaxation began, as the potential's search placed it", "energy_eV": -0.19, "lengths_Å": {"H99–N127": 3.15, "Hf106–O103": 4.31, "O72–H99": 0.96, "Hf106–N127": 2.07}}, {"state": "the path's end", "is": "a minimum", "energy_eV": -2.61, "lengths_Å": {"H99–N127": 1.02, "Hf106–O103": 2.16, "O72–H99": 2.28, "Hf106–N127": 2.44}, "bonded_neighbours_Å": {"O72": "Hf55 2.08, Hf74 2.10, Hf106 2.22", "H99": "N127 1.02", "O103": "H104 0.99, Hf55 2.09, Hf106 2.16", "Hf106": "N118 2.12, N136 2.27, N127 2.44, O103 2.16, O72 2.22, C108 2.54, C109 2.56, C107 2.58, C111 2.58, C110 2.60", "N127": "H99 1.02, C128 1.47, C126 1.47, Hf106 2.44"}, "hirshfeld_charges_e": {"O72": -0.47, "H99": 0.1, "O103": -0.37, "N127": -0.11}, "gap_eV": {"r²SCAN+rVV10": 3.43, "HSE06-D3(BJ)": 4.16}, "dipole_e_Å": 0.61, "other_bonds_since_the_reactants": "Hf55–N136 and O72–Hf106 formed, and O51–Hf55 parted"}, {"state": "the surface after the step", "is": "a minimum", "lengths_Å": {"Hf106–O103": 2.24}, "stiff_vibrations_per_cm": [3526], "bonded_neighbours_Å": {"O72": "Hf74 2.03, Hf55 2.08, Hf106 2.11", "O103": "H104 0.98, Hf55 2.09, Hf106 2.24", "Hf106": "N136 2.07, N118 2.08, O72 2.11, O103 2.24, C107 2.49, C111 2.51, C108 2.52, C110 2.53, C109 2.55"}, "hirshfeld_charges_e": {"O72": -0.48, "O103": -0.36}, "gap_eV": {"r²SCAN+rVV10": 2.69, "HSE06-D3(BJ)": 3.57}, "band_edges_from_the_vacuum_eV": {"r²SCAN+rVV10": {"highest_filled": -4.52, "lowest_empty": -1.83}, "HSE06-D3(BJ)": {"highest_filled": -5.09, "lowest_empty": -1.52}}, "dipole_e_Å": 0.2, "other_bonds_since_the_reactants": "O72–Hf106 formed"}, {"state": "the leaving gas", "is": "a molecule of C₂H₇N", "lengths_Å": {"H99–N127": 1.01}, "bonded_neighbours_Å": {"H99": "N127 1.01", "N127": "H99 1.01, C128 1.45, C126 1.45"}, "bader_charges_e": {"H99": 0.39, "N127": -1.14}, "hirshfeld_charges_e": {"H99": 0.1, "N127": -0.17}, "homo_lumo_gap_eV": {"r²SCAN+rVV10": 5.13, "HSE06-D3(BJ)": 5.61}}]}, "structures": {"about": "Positions in Å of the reacting groups and the atoms that hold them, with the vacuum along +z. The slab is periodic in its plane, so two bonded atoms may be printed a cell apart. The minima and saddles are r²SCAN+rVV10's.", "the path's start": "Hf55 4.19 4.83 16.88; O72 5.04 2.92 17.50; Hf74 4.88 1.42 16.01; H99 5.58 3.02 18.29; O103 5.06 5.63 18.45; H104 5.75 6.29 18.28; Hf106 5.83 4.56 22.56; C107 6.61 6.29 24.20; C108 7.63 6.17 23.23; C109 7.13 6.67 22.00; C110 5.80 7.08 22.20; C111 5.48 6.85 23.56; H112 6.68 5.99 25.23; H113 8.62 5.77 23.39; H114 7.68 6.72 21.08; H115 5.13 7.48 21.45; H116 4.52 7.04 24.04; C117 4.86 2.98 25.10; N118 5.90 3.26 24.13; C119 7.20 2.86 24.62; H120 4.79 1.90 25.32; H121 5.04 3.50 26.06; H122 3.89 3.31 24.72; H123 7.98 3.08 23.88; H124 7.47 3.36 25.56; H125 7.24 1.77 24.81; C126 7.08 2.01 21.28; N127 6.85 3.44 21.14; C128 7.63 3.96 20.04; H129 6.53 1.60 22.12; H130 6.78 1.47 20.37; H131 8.15 1.78 21.44; H132 7.54 3.32 19.14; H133 7.30 4.95 19.74; H134 8.71 4.00 20.28; C135 2.73 5.43 22.09; N136 3.82 4.49 22.19; C137 3.36 3.15 21.90; H138 1.91 5.18 22.79; H139 3.06 6.45 22.32; H140 2.30 5.44 21.08; H141 4.19 2.43 21.91; H142 2.87 3.08 20.91; H143 2.63 2.81 22.66", "the path's end": "Hf55 4.16 4.80 17.02; O72 5.11 3.01 17.50; Hf74 4.87 1.52 16.04; H99 7.29 3.62 17.17; O103 5.58 5.54 18.36; H104 6.20 6.24 18.04; Hf106 5.83 3.71 19.49; C107 6.53 3.49 21.96; C108 7.67 3.89 21.23; C109 7.45 5.22 20.77; C110 6.18 5.62 21.21; C111 5.60 4.55 21.92; H112 6.37 2.54 22.44; H113 8.57 3.31 21.08; H114 8.13 5.83 20.20; H115 5.71 6.57 20.99; H116 4.62 4.53 22.38; C117 4.74 0.74 19.37; N118 5.75 1.63 19.89; C119 6.65 0.80 20.66; H120 5.17 -0.11 18.83; H121 4.12 0.31 20.19; H122 4.06 1.26 18.70; H123 7.52 1.35 21.03; H124 6.16 0.33 21.53; H125 7.03 -0.03 20.04; C126 8.36 2.15 18.06; N127 7.79 3.51 18.06; C128 8.89 4.48 18.07; H129 7.57 1.41 18.01; H130 9.06 2.03 17.21; H131 8.93 2.00 18.98; H132 9.61 4.28 17.27; H133 8.51 5.50 17.96; H134 9.43 4.41 19.02; C135 3.26 5.66 20.05; N136 3.66 4.39 19.44; C137 2.70 3.40 19.91; H138 3.25 5.61 21.15; H139 3.94 6.46 19.76; H140 2.24 5.92 19.75; H141 2.82 2.44 19.41; H142 1.66 3.74 19.74; H143 2.79 3.24 21.00"}, "run_times": ["search for the step's paths with the learned potential PET-MAD and D3(BJ), 2 runs (143 atoms): 9,920 to 11,796 s each on 16 vCPUs (AMD EPYC).", "first guesses at the step's saddles with the learned potential PET-MAD and D3(BJ), 2 runs (143 atoms): 703 to 770 s each on 16 vCPUs (AMD EPYC).", "searches for saddles and their ends with a learned potential, and not DFT, 6 runs (143 atoms): 26 to 398 s each on one shared H100.", "turning groups about their bonds, with no energies, 2 runs: 3 to 4 s each on 4 vCPUs (AMD EPYC, Intel Xeon).", "relaxations with a learned potential, and not DFT, 3 runs (133 to 143 atoms): 37 to 69 s each on one shared H100.", "checks of the proposed structures with the learned potential PET-MAD and D3(BJ), 3 runs (143 atoms): 92 to 716 s each on 8 vCPUs (AMD EPYC).", "r²SCAN+rVV10 relaxation in VASP, with the learned potential PET-MAD choosing the steps, 19 runs (105 to 143 atoms): 419 to 3,784 s each on 32 vCPUs (AMD EPYC, Intel Xeon).", "r²SCAN+rVV10 single point in VASP, after a rough start in RPBE, 21 runs (105 to 143 atoms): 277 to 1,725 s each on 32 vCPUs (AMD EPYC, Intel Xeon).", "r²SCAN+rVV10 relaxation of a molecule in VASP, with the learned potential PET-MAD choosing the steps, 5 runs (10 to 38 atoms): 175 to 2,849 s each on 8 vCPUs (AMD EPYC, Intel Xeon).", "r²SCAN+rVV10 single point of a molecule in VASP, after a rough start in RPBE, 5 runs (10 to 38 atoms): 124 to 1,393 s each on 8 vCPUs (AMD EPYC, Intel Xeon).", "r²SCAN+rVV10 search for saddles and their ends in VASP, with the learned potential PET-MAD choosing the steps, 2 runs (143 atoms): 22,237 to 75,554 s each on 32 vCPUs (AMD EPYC, Intel Xeon).", "search for the lowest product with the learned potential PET-MAD and D3(BJ) (143 atoms): 782 s on 16 vCPUs (Intel Xeon).", "relaxations with the learned potential PET-MAD and D3(BJ) (133 atoms): 368 s on 16 vCPUs (AMD EPYC).", "rev-vdW-DF2 single point of a molecule in VASP, after a rough start in RPBE, 3 runs (10 to 38 atoms): 44 to 1,259 s each on 8 vCPUs (AMD EPYC, Intel Xeon).", "RPBE single point of a molecule in VASP, after a rough start in RPBE, 3 runs (10 to 38 atoms): 24 to 496 s each on 8 vCPUs (AMD EPYC, Intel Xeon).", "HSE06-D3(BJ) single point of a molecule in VASP, after a rough start in RPBE, 3 runs (10 to 38 atoms): 47 to 161 s each on 8 vCPUs (AMD EPYC, Intel Xeon).", "rev-vdW-DF2 single point in VASP, after a rough start in RPBE, 7 runs (105 to 143 atoms): 385 to 1,364 s each on 16 vCPUs (AMD EPYC, Intel Xeon).", "RPBE single point in VASP, after a rough start in RPBE, 7 runs (105 to 143 atoms): 215 to 990 s each on 16 vCPUs (AMD EPYC, Intel Xeon).", "HSE06-D3(BJ) single point in VASP, after a rough start in RPBE, 7 runs (105 to 143 atoms): 1,006 to 4,275 s each on 32 vCPUs (AMD EPYC, Intel Xeon).", "r²SCAN+rVV10 force constants by finite differences in VASP, 7 runs (105 to 143 atoms): 2,939 to 11,741 s each on 32 vCPUs (AMD EPYC, Intel Xeon).", "r²SCAN+rVV10 force constants by finite differences in VASP, 4 runs (10 to 38 atoms): 1,930 to 13,114 s each on 8 vCPUs (AMD EPYC, Intel Xeon)."]}